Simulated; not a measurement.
{"material": "amorphous SiO₂/largely crystalline HfO₂ with an oxide layer of 50% Al and 50% Ta, at 10.9×10¹⁴ cations/cm²", "family": "thinner and thicker dipole layers between amorphous silica and largely crystalline hafnia", "design": {"dopant": "Ta", "codopant": "Al", "share": 50, "cations": 12}, "added_cations_1e14_per_cm2": {"Al": 5.44, "Ta": 5.44}, "method": "Learned potentials made this structure. NEP89 quenched the two films, and PET-MAD relaxed them, and then, with every mass set to 25 u, melted the middle of the stack at 5000 K, held it at 3200 K for 4.5 ps, cooled it to 1400 K in 9 ps and then to 100 K, and relaxed it. r²SCAN at 500 eV (PAW, Γ point, dipole correction) then relaxed it for up to 12 steps, towards 0.12 eV/Å. Atoms tagged 0 stayed where the potentials put them, and those tagged 2 moved as one body. The undoped stacks' and crystalline oxides' values were calculated beforehand in the DFT code, with the same PAW files. A threshold shift is the vacuum step of a blank, which is the same stack with a layer of HfO₂, less this stack's. The blank's layer has as many cations as this one. What HSE06 adds to the blank is taken from a blank with eight. No cell was tested for whether bonds still join the silica to the hafnia.", "check_against_measurements": "At this dose the method failed its check. With La, Al and Y, mean shifts from the blank were 0.37 V off, where predicting no shift gives 0.29, though the three came out in the measured order. From the stack with no layer, which wasn't the check's zero, they were 0.20 V off. The measured values were interpolated or scaled from other doses, and the other elements and quantities are unchecked at this one. Measured with Al alone, in other stacks: +40 mV for each 10¹⁴/cm² (Suarez-Segovia et al., IEEE Electron Device Letters), and +0.12 V for 0.56 nm of its oxide (Zheng et al., IEEE Transactions on Electron Devices, 2022). Measured with Ta alone, in other stacks: about +0.1 V from a cap of unknown dose (Sato et al., VLSI Symposium 2008).", "limits": "There is no silicon channel, gate metal or fixed charge, and the layer was put at the interface by hand. The potentials have no explicit long-range electrostatics. PET-MAD's energies favour large dipoles more than r²SCAN's do, so it probably exaggerates differences between layers. The slab's free faces can set its gap. The melt's height is fixed by an assumed volume for each oxide, which the added thickness mostly repeats.", "note": "This is one small glass. Its step scatters from glass to glass by 0.6 to 1.2 V, depending on the layer, so only the mean of many is a prediction. A state's shares are as the DFT code divides it among the atoms, and another division would give other shares.", "zero_of_the_shifts": "The blank only adds HfO₂ to HfO₂, which should shift nothing, yet its vacuum step lies 0.41 ± 0.05 V from that of the stack with no layer, for an unknown cause. So the zero of these shifts is unsure by about that much, and those from the blank were mostly more negative than the measured ones.", "threshold_shift_of_all_cells_V": {"mean": 0.024, "standard_error": 0.073, "cells": 128, "mean_from_the_stack_with_no_layer": 0.434}, "r2SCAN": {"vacuum_step_hafnia_less_silica_eV": -1.873, "slab_gap_eV": 4.229, "highest_filled_state_shares": {"O": 0.95, "Si": 0.01, "Hf": 0.01, "Ta": 0.0, "Al": 0.03}, "lowest_empty_state_shares": {"O": 0.38, "Si": 0.0, "Hf": 0.4, "Ta": 0.22, "Al": 0.0}, "threshold_shift_V": 0.52, "largest_force_left_eV_per_angstrom": 0.077, "dopants": {"Al": {"effective_coordination_number": 4.39, "oxygen_bond_angstrom": 1.814, "share_of_its_oxygens_on_Si": 0.25, "share_of_its_oxygens_on_Hf": 0.2}, "Ta": {"effective_coordination_number": 4.56, "oxygen_bond_angstrom": 1.91, "share_of_its_oxygens_on_Si": 0.23, "share_of_its_oxygens_on_Hf": 0.31}}, "Si_O_Si_bridges": 43, "oxygens_on_one_Si": 10, "O_O_bonds": 0}, "structure_from_the_learned_potentials": {"cell_angstrom": [10.5, 10.5, 31.0], "elements": "O O O O Si Si O Si Si Si Si O O Si O O O O Si O O O Si O O O Si Si O Si Si Si Si O O O O Si O O O Si O Si O O O O Si O O O O O O Si Si O Si O O O O O Si O O O O Si O O Hf O O O O O O O O O O O O O O Hf O Hf O Hf O O Hf O O O O O Hf Hf O Hf O O O O O Hf O Hf Hf Hf O Hf O Hf O Hf O O O O O O Hf Hf Hf O Hf O O O Hf Hf Hf O O O O Hf Hf O O Ta O O O O O Al Ta Al Ta O O Al O O O O O Al Ta O O O Al Ta O O O O O O Al O O Ta", "tags": "111001101011111101001001001001000101011101111011100000110100111010100101112111121122211222112212121121212222222112221212121211122212112121121112111111111111111111111111111111111111", "positions_angstrom": [[1.361, 5.257, 11.596], [9.468, 7.568, 14.407], [0.525, 4.181, 19.966], [1.158, 9.436, 7.568], [10.282, 9.322, 8.374], [6.273, 8.888, 13.415], [3.522, 1.262, 13.572], [3.871, 9.848, 6.882], [0.479, 3.148, 13.482], [7.702, 5.45, 6.834], [3.772, 0.257, 9.799], [3.918, 7.148, 10.761], [0.939, 7.071, 9.906], [9.007, 8.387, 13.098], [4.759, 8.441, 12.95], [9.616, 3.696, 12.78], [6.388, 6.367, 6.634], [2.191, 8.73, 11.658], [8.786, 3.986, 9.227], [4.925, 8.612, 6.712], [10.248, 4.613, 9.592], [4.45, 1.598, 9.204], [5.206, 7.167, 7.395], [9.082, 9.965, 13.497], [5.641, 7.363, 8.96], [8.546, 9.056, 5.794], [1.912, 5.58, 13.094], [4.771, 2.083, 7.69], [7.656, 3.997, 6.099], [1.074, 5.462, 10.009], [1.164, 9.407, 5.956], [3.706, 4.853, 8.29], [9.131, 0.048, 6.197], [4.802, 4.935, 9.472], [3.899, 6.18, 7.355], [8.039, 3.594, 10.566], [9.299, 10.493, 7.827], [8.295, 3.095, 12.063], [1.137, 9.013, 15.221], [6.666, 8.763, 14.948], [9.624, 7.906, 7.914], [0.774, 8.34, 10.91], [1.422, 6.864, 13.906], [7.96, 0.612, 13.346], [4.555, 9.721, 10.761], [0.422, 7.996, 5.548], [2.735, 0.929, 10.87], [5.972, 5.786, 11.489], [5.2, 6.358, 10.171], [3.931, 3.467, 7.459], [6.352, 2.299, 7.558], [4.395, 0.877, 6.647], [0.125, 0.099, 5.491], [2.744, 9.601, 5.698], [7.868, 1.59, 14.648], [2.897, 1.852, 12.213], [9.46, 7.758, 6.278], [10.102, 8.036, 11.964], [7.792, 2.586, 6.905], [8.871, 6.288, 6.058], [6.931, 3.5, 12.858], [8.421, 1.497, 12.068], [7.482, 8.065, 12.622], [8.246, 1.367, 5.915], [3.832, 8.526, 11.6], [8.867, 2.793, 8.116], [1.343, 2.28, 12.442], [2.251, 5.004, 8.989], [7.91, 5.144, 8.439], [0.46, 7.507, 15.049], [3.472, 9.816, 8.47], [0.164, 9.495, 9.932], [1.682, 2.462, 20.234], [0.1, 7.081, 19.467], [1.36, 9.414, 25.506], [3.138, 7.791, 16.485], [1.696, 2.868, 18.079], [7.198, 2.553, 17.934], [5.59, 9.378, 21.632], [6.602, 5.916, 25.509], [3.037, 9.375, 21.704], [3.01, 5.915, 21.822], [1.674, 7.664, 23.69], [9.418, 9.419, 25.457], [9.414, 5.923, 25.464], [0.324, 9.27, 21.226], [8.189, 0.612, 19.961], [5.455, 0.666, 25.078], [4.205, 4.174, 23.496], [8.047, 5.92, 23.987], [1.084, 9.039, 18.065], [4.329, 7.637, 21.36], [4.204, 0.667, 23.492], [6.93, 4.168, 23.694], [6.991, 5.892, 20.113], [6.929, 0.668, 23.693], [2.924, 7.452, 19.727], [4.16, 5.926, 25.455], [8.274, 5.818, 21.778], [3.94, 5.461, 17.747], [5.458, 4.168, 25.081], [4.408, 0.638, 21.381], [6.928, 7.668, 23.696], [4.446, 4.157, 21.368], [1.678, 0.666, 23.689], [9.457, 0.668, 23.503], [9.416, 2.418, 25.458], [6.603, 9.418, 25.509], [1.675, 4.17, 23.684], [2.792, 9.416, 23.973], [4.161, 9.419, 25.446], [9.68, 0.623, 21.337], [1.865, 9.639, 19.876], [0.212, 0.666, 25.084], [9.456, 4.17, 23.504], [5.454, 7.667, 25.082], [9.968, 3.868, 17.341], [0.213, 4.167, 25.085], [5.798, 7.683, 17.146], [0.21, 7.665, 25.088], [8.334, 9.431, 21.865], [1.359, 5.913, 25.508], [5.552, 7.649, 19.67], [1.359, 2.42, 25.501], [5.519, 5.962, 21.597], [3.035, 2.478, 21.853], [6.984, 2.382, 20.071], [2.795, 5.918, 23.976], [8.045, 9.418, 23.986], [4.162, 2.419, 25.446], [9.616, 4.123, 21.414], [6.603, 2.418, 25.505], [2.995, 0.82, 19.962], [9.115, 1.222, 16.911], [8.047, 2.418, 23.984], [9.624, 7.61, 21.347], [2.794, 2.419, 23.971], [4.489, 2.158, 18.112], [0.267, 2.378, 21.704], [9.457, 7.665, 23.503], [0.321, 5.962, 21.765], [1.62, 5.845, 20.256], [7.019, 9.416, 20.226], [4.204, 7.666, 23.494], [7.675, 4.109, 15.744], [3.414, 3.557, 17.642], [8.328, 4.047, 19.79], [1.406, 4.353, 14.002], [5.825, 4.164, 19.861], [5.762, 2.006, 15.624], [5.667, 0.494, 19.642], [4.088, 1.644, 15.179], [2.31, 9.564, 16.59], [10.172, 7.836, 17.844], [8.137, 4.193, 17.522], [5.245, 4.262, 14.374], [3.693, 9.464, 18.335], [4.855, 0.358, 17.911], [5.544, 2.33, 21.53], [6.51, 10.38, 17.218], [0.134, 2.355, 14.849], [0.537, 0.783, 19.765], [3.922, 3.133, 11.869], [7.305, 1.318, 16.488], [4.225, 7.36, 17.946], [8.078, 7.699, 20.056], [7.485, 5.811, 18.119], [0.312, 6.872, 16.513], [7.112, 8.741, 16.624], [4.973, 4.523, 12.597], [3.228, 3.058, 15.887], [1.418, 0.752, 16.75], [3.047, 4.169, 19.848], [8.639, 8.529, 17.42], [8.253, 2.432, 21.79], [3.891, 0.199, 16.212], [6.682, 3.185, 14.641], [6.504, 10.464, 13.014], [3.52, 5.651, 12.943], [0.166, 2.135, 16.694]]}, "structure_after_r2SCAN": {"cell_angstrom": [10.5, 10.5, 31.0], "elements": "O O O O Si Si O Si Si Si Si O O Si O O O O Si O O O Si O O O Si Si O Si Si Si Si O O O O Si O O O Si O Si O O O O Si O O O O O O Si Si O Si O O O O O Si O O O O Si O O Hf O O O O O O O O O O O O O O Hf O Hf O Hf O O Hf O O O O O Hf Hf O Hf O O O O O Hf O Hf Hf Hf O Hf O Hf O Hf O O O O O O Hf Hf Hf O Hf O O O Hf Hf Hf O O O O Hf Hf O O Ta O O O O O Al Ta Al Ta O O Al O O O O O Al Ta O O O Al Ta O O O O O O Al O O Ta", "tags": "111001101011111101001001001001000101011101111011100000110100111010100101112111121122211222112212121121212222222112221212121211122212112121121112111111111111111111111111111111111111", "positions_angstrom": [[1.272, 5.086, 11.558], [9.121, 7.298, 14.257], [-0.048, 3.658, 19.961], [1.158, 9.436, 7.568], [10.282, 9.322, 8.374], [6.052, 8.691, 13.348], [3.237, 1.053, 13.478], [3.871, 9.848, 6.882], [0.268, 2.931, 13.457], [7.702, 5.45, 6.834], [3.726, 0.26, 9.778], [3.804, 7.124, 10.661], [0.874, 7.013, 9.929], [8.774, 8.231, 12.993], [4.534, 8.284, 12.919], [9.396, 3.53, 12.828], [6.388, 6.367, 6.634], [2.044, 8.657, 11.686], [8.786, 3.986, 9.227], [4.925, 8.612, 6.712], [10.248, 4.57, 9.544], [4.45, 1.598, 9.204], [5.206, 7.167, 7.395], [8.834, 9.795, 13.457], [5.641, 7.363, 8.96], [8.546, 9.056, 5.794], [1.746, 5.363, 13.078], [4.771, 2.083, 7.69], [7.656, 3.997, 6.099], [1.051, 5.412, 9.989], [1.164, 9.407, 5.956], [3.706, 4.853, 8.29], [9.131, 0.048, 6.197], [4.806, 4.919, 9.466], [3.899, 6.18, 7.355], [8.01, 3.561, 10.552], [9.299, 10.493, 7.827], [8.093, 2.974, 12.037], [0.72, 8.672, 15.179], [6.397, 8.458, 14.88], [9.624, 7.906, 7.914], [0.648, 8.28, 10.911], [1.088, 6.579, 13.859], [7.712, 0.44, 13.273], [4.414, 9.705, 10.8], [0.422, 7.996, 5.548], [2.58, 0.895, 10.743], [5.801, 5.748, 11.546], [5.147, 6.356, 10.175], [3.931, 3.467, 7.459], [6.352, 2.299, 7.558], [4.395, 0.877, 6.647], [0.125, 0.099, 5.491], [2.744, 9.601, 5.698], [7.534, 1.379, 14.587], [2.652, 1.726, 12.141], [9.46, 7.758, 6.278], [9.922, 7.959, 11.898], [7.792, 2.586, 6.905], [8.871, 6.288, 6.058], [6.697, 3.353, 12.803], [8.165, 1.364, 12.019], [7.254, 7.943, 12.485], [8.246, 1.367, 5.915], [3.667, 8.467, 11.554], [8.867, 2.793, 8.116], [1.073, 2.069, 12.362], [2.251, 5.004, 8.989], [7.91, 5.144, 8.439], [0.07, 7.167, 14.97], [3.472, 9.816, 8.47], [0.117, 9.467, 9.939], [1.073, 1.925, 20.201], [-0.44, 6.636, 19.408], [0.687, 8.865, 25.465], [2.612, 7.336, 16.443], [1.21, 2.398, 18.065], [6.703, 2.1, 17.896], [4.951, 8.834, 21.59], [5.93, 5.367, 25.467], [2.395, 8.822, 21.671], [2.359, 5.392, 21.781], [1.002, 7.114, 23.648], [8.745, 8.87, 25.415], [8.741, 5.374, 25.422], [-0.317, 8.759, 21.214], [7.589, 0.07, 19.914], [4.782, 0.117, 25.036], [3.532, 3.624, 23.455], [7.374, 5.37, 23.946], [0.601, 8.583, 18.007], [3.7, 7.096, 21.316], [3.532, 0.117, 23.45], [6.258, 3.619, 23.652], [6.372, 5.376, 20.085], [6.257, 0.118, 23.651], [2.359, 6.94, 19.655], [3.488, 5.377, 25.413], [7.639, 5.285, 21.747], [3.506, 5.003, 17.732], [4.786, 3.618, 25.039], [3.79, 0.088, 21.337], [6.256, 7.119, 23.654], [3.841, 3.617, 21.343], [1.005, 0.117, 23.648], [8.784, 0.118, 23.461], [8.744, 1.868, 25.416], [5.931, 8.869, 25.468], [1.002, 3.621, 23.642], [2.12, 8.866, 23.932], [3.489, 8.87, 25.405], [9.042, 0.108, 21.304], [1.216, 9.109, 19.872], [-0.461, 0.116, 25.042], [8.783, 3.621, 23.462], [4.782, 7.118, 25.04], [9.532, 3.482, 17.339], [-0.46, 3.617, 25.043], [5.31, 7.332, 17.086], [-0.463, 7.116, 25.046], [7.688, 8.898, 21.833], [0.686, 5.363, 25.466], [4.976, 7.109, 19.647], [0.687, 1.87, 25.459], [4.881, 5.428, 21.572], [2.398, 1.949, 21.81], [6.376, 1.846, 20.01], [2.122, 5.368, 23.934], [7.372, 8.869, 23.944], [3.489, 1.869, 25.404], [9.009, 3.596, 21.382], [5.931, 1.868, 25.463], [2.383, 0.268, 19.923], [8.679, 0.89, 16.811], [7.374, 1.868, 23.942], [9.005, 7.088, 21.312], [2.121, 1.87, 23.93], [4.025, 1.678, 18.125], [-0.363, 1.85, 21.67], [8.784, 7.115, 23.462], [-0.311, 5.449, 21.698], [1.018, 5.339, 20.2], [6.41, 8.87, 20.205], [3.531, 7.117, 23.452], [7.242, 3.749, 15.769], [2.96, 3.101, 17.685], [7.758, 3.52, 19.76], [1.286, 4.08, 13.941], [5.242, 3.634, 19.851], [5.378, 1.656, 15.524], [5.094, -0.047, 19.606], [3.704, 1.3, 15.133], [1.876, 9.178, 16.564], [9.699, 7.398, 17.761], [7.679, 3.738, 17.544], [4.917, 3.962, 14.307], [3.231, 8.999, 18.249], [4.39, -0.106, 17.842], [4.911, 1.778, 21.469], [6.054, 10.006, 17.137], [-0.109, 2.101, 14.799], [-0.079, 0.26, 19.749], [3.648, 3.043, 11.852], [6.866, 0.954, 16.412], [3.737, 6.921, 17.872], [7.488, 7.171, 20.019], [6.924, 5.319, 18.12], [-0.161, 6.48, 16.401], [6.664, 8.357, 16.58], [4.758, 4.401, 12.555], [2.805, 2.648, 15.917], [0.934, 0.323, 16.745], [2.486, 3.662, 19.805], [8.158, 8.091, 17.407], [7.61, 1.897, 21.744], [3.444, -0.173, 16.142], [6.329, 2.871, 14.564], [6.263, 10.274, 12.982], [3.346, 5.571, 12.969], [-0.246, 1.78, 16.631]]}, "run_times": ["melt and quench of 2 cells with the learned potential PET-MAD, 64 runs (180 atoms): 3,320 to 6,117 s each on 4 vCPUs (AMD EPYC, Intel Xeon).", "r²SCAN relaxation, 128 runs (180 atoms): 128 to 906 s each on 16 vCPUs (AMD EPYC, Intel Xeon).", "HSE06 single point, 4 runs (180 atoms): 454 to 671 s each on 16 vCPUs (AMD EPYC)."]}